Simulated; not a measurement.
{"material": "amorphous Al₉₄Nb₆ oxide", "family": "amorphous high-κ oxides", "design": {"base": "Al", "second": "Nb", "second_percent": 6, "third": null, "third_percent": 0, "fourth": null, "fourth_percent": 0, "nitrogen": 0}, "nominal_atomic_percent": {"Al": 36.72, "Nb": 2.34, "O": 60.94}, "method": "One cell of this glass, which learned potentials quenched from the melt and DFT then relaxed. One cell's values scatter about the glass's. Springs kept the hot anions from pairing. So fast a quench leaves more disorder than a real glass has, and the composition may really crystallise or unmix. VASP then calculated the cells in r²SCAN+rVV10 at one k-point, without spin. A cell counts as relaxed if no force is over 0.15 eV/Å. A learned potential proposes how the ions follow a strain or a field, and directions in which it slides are pinned. That can leave one cell's modulus a fifth too high. The moduli are Voigt's averages, an upper bound. Neighbours are counted within 1.32 times the cation's usual distance to its three nearest anions, and their means are over the cations. The mean bond length averages each kind of bond's median. The formation energy is from the elements' crystals and molecules, whose runs had their own cutoff and k-meshes, with no correction. The electrons' responses are plain r²SCAN's. The spectrum is of independent electrons on a finer mesh, with the empty bands raised by HSE06's shift. Tauc's line is fitted where α is 30,000 to 200,000 per cm, and no gap is given where it ends well below the cells' lowest transitions. The index is at 633 nm, from ε∞ in a finite field, with that spectrum's dispersion.", "check_against_measurements": {"summary": "Against measurements on dense films and bulk glasses of oxides and oxynitrides, this method's mean error, and its root-mean-square error in a change, were: density 1% low and 5% (45 cases); Young's modulus 18% low and 21% (29 cases); index 1% high and 3% (34 cases); dielectric constant κ 3% low and 37% (76 cases); Tauc gap 13% low and 23% (31 cases, and 1 with no value). Over amorphous materials of all sorts, they were 1% high and 2% for 50 bond lengths, and 1% high and 13% for 53 coordination numbers. No formation energy or thermal conductivity was compared.", "properties": {"density": {"bar": "met", "least_change_taken_as_resolved": "12%"}, "Young's modulus": {"bar": "missed, with an error in a change of 21% (23% among films), against a bar of 11% and 64% for predicting no change", "least_change_taken_as_resolved": "26%"}, "refractive index": {"bar": "missed, with an error in a change of 4.1% among films, against a bar of 3.5% and 19% for predicting no change", "least_change_taken_as_resolved": "7%"}, "dielectric constant κ": {"bar": "missed, with an error in a change of 37% (45% among films), against a bar of 15% and 90% for predicting no change", "least_change_taken_as_resolved": "57%"}, "Tauc gap": {"bar": "missed, with an error in a change of 23%, against a bar of 9% and 39% for predicting no change", "least_change_taken_as_resolved": "26%"}, "mean bond length": {"bar": "missed, with an error in a change of 2.7% among films, against a bar of 2% and 22% for predicting no change", "least_change_taken_as_resolved": "4%"}, "mean coordination number": {"bar": "missed, with an error in a change of 13% (15% among films), against a bar of 10% and 69% for predicting no change", "least_change_taken_as_resolved": "17%"}}}, "atoms_in_the_cell": {"Al": 38, "Nb": 2, "O": 62}, "density_g_per_cm3": 3.299, "youngs_modulus_gpa": 154.989, "mean_coordination": 4.675, "mean_bond_length_angstrom": 1.831, "formation_energy_ev_per_atom": -3.169, "bulk_modulus_gpa": 124.082, "shear_modulus_gpa": 59.988, "failures": [], "structure_from_the_learned_potential": {"cubic_cell_side_angstrom": 10.366, "positions_angstrom": {"Al": [[2.852, 5.78, 0.058], [1.304, 2.042, 7.553], [8.64, 6.1, 7.366], [9.547, 3.004, 8.879], [6.801, 6.088, 9.479], [5.508, 7.606, 0.696], [4.008, 6.921, 2.68], [5.292, 0.42, 0.296], [6.5, 8.363, 4.004], [3.839, 2.56, 6.233], [0.491, 5.198, 4.137], [7.244, 1.946, 5.196], [5.753, 4.514, 7.02], [5.885, 3.358, 2.572], [0.422, 0.193, 5.152], [5.403, 9.804, 6.084], [9.076, 3.519, 6.23], [2.69, 10.008, 7.087], [3.679, 4.35, 4.167], [2.182, 1.436, 10.154], [8.803, 8.483, 9.586], [0.761, 7.822, 6.555], [7.549, 5.36, 4.831], [2.568, 5.089, 6.602], [1.329, 8.456, 3.406], [7.843, 2.276, 0.569], [9.81, 2.32, 3.269], [10.224, 4.546, 1.212], [5.951, 0.357, 2.979], [5.013, 3.56, 9.724], [4.167, 7.284, 8.116], [1.584, 8.571, 9.525], [0.216, 7.095, 1.496], [8.325, 8.967, 6.406], [3.233, 9.474, 1.567], [7.588, 6.022, 2.271], [4.453, 1.277, 8.354], [7.389, 0.628, 8.189]], "Nb": [[2.72, 1.558, 2.993], [8.721, 9.9, 1.635]], "O": [[7.429, 9.687, 3.183], [7.053, 4.557, 3.232], [6.298, 3.227, 0.827], [8.245, 9.451, 8.133], [1.22, 5.626, 0.813], [6.714, 8.545, 5.826], [9.35, 4.998, 5.157], [6.312, 1.951, 3.676], [4.199, 0.791, 6.559], [4.162, 6.363, 1.056], [6.659, 6.167, 0.842], [4.62, 9.158, 0.477], [0.684, 6.738, 3.334], [8.906, 1.586, 1.954], [5.476, 7.912, 2.559], [9.39, 10.175, 10.33], [7.56, 6.888, 3.835], [9.382, 7.528, 6.59], [4.072, 8.792, 7.079], [7.708, 8.523, 0.702], [4.752, 3.905, 5.546], [9.944, 2.307, 7.175], [7.226, 3.482, 6.102], [2.696, 0.864, 8.454], [0.86, 2.322, 9.283], [0.105, 7.858, 10.173], [1.553, 0.772, 6.318], [2.781, 7.253, 9.325], [4.367, 0.65, 2.067], [5.808, 0.297, 8.908], [4.146, 3.464, 2.7], [6.814, 0.75, 6.463], [4.172, 5.998, 4.049], [9.197, 10.089, 5.466], [8.048, 1.946, 9.144], [2.586, 7.909, 2.213], [8.277, 6.837, 8.926], [3.488, 4.338, 9.804], [9.215, 4.499, 7.808], [4.204, 1.788, 10.109], [4.918, 2.875, 7.833], [9.205, 5.969, 1.617], [9.188, 3.571, 0.218], [6.249, 4.604, 8.81], [8.895, 2.388, 4.736], [2.036, 4.733, 4.846], [6.8, 0.71, 1.146], [4.159, 5.735, 7.222], [1.393, 6.291, 6.876], [1.373, 8.956, 7.806], [0.099, 3.92, 2.867], [3.074, 2.335, 4.622], [7.055, 5.843, 6.484], [2.408, 3.335, 7.039], [1.94, 2.144, 1.43], [10.238, 8.832, 2.313], [2.388, 10.041, 3.089], [2.104, 9.962, 0.23], [0.74, 1.277, 3.763], [1.191, 8.838, 5.12], [5.206, 9.79, 4.335], [5.558, 7.311, 9.215]]}}, "structure_relaxed_by_dft": {"cubic_cell_side_angstrom": 10.351, "positions_angstrom": {"Al": [[2.852, 5.767, 0.054], [1.296, 2.033, 7.541], [8.639, 6.089, 7.351], [9.528, 3.001, 8.866], [6.804, 6.078, 9.46], [5.519, 7.604, 0.688], [3.999, 6.912, 2.665], [5.285, 0.415, 0.291], [6.478, 8.344, 4.005], [3.836, 2.554, 6.222], [0.493, 5.191, 4.142], [7.22, 1.948, 5.185], [5.745, 4.509, 7.012], [5.871, 3.361, 2.561], [0.423, 0.187, 5.14], [5.389, 9.783, 6.081], [9.056, 3.509, 6.223], [2.68, 9.99, 7.071], [3.678, 4.358, 4.164], [2.179, 1.442, 10.133], [8.793, 8.475, 9.573], [0.764, 7.804, 6.549], [7.539, 5.351, 4.827], [2.562, 5.074, 6.61], [1.332, 8.438, 3.408], [7.828, 2.277, 0.567], [9.791, 2.325, 3.264], [10.217, 4.543, 1.21], [5.933, 0.355, 2.973], [5.004, 3.554, 9.705], [4.167, 7.273, 8.106], [1.583, 8.558, 9.517], [0.228, 7.086, 1.502], [8.313, 8.942, 6.384], [3.223, 9.46, 1.561], [7.582, 6.019, 2.268], [4.449, 1.269, 8.339], [7.385, 0.623, 8.168]], "Nb": [[2.7, 1.56, 2.983], [8.701, 9.891, 1.642]], "O": [[7.411, 9.665, 3.18], [7.041, 4.552, 3.224], [6.278, 3.223, 0.818], [8.241, 9.433, 8.109], [1.231, 5.616, 0.82], [6.696, 8.528, 5.824], [9.338, 4.987, 5.153], [6.293, 1.955, 3.663], [4.196, 0.787, 6.548], [4.168, 6.349, 1.045], [6.664, 6.165, 0.835], [4.614, 9.144, 0.473], [0.688, 6.727, 3.342], [8.89, 1.592, 1.95], [5.465, 7.906, 2.552], [9.373, 10.151, 10.316], [7.548, 6.879, 3.835], [9.371, 7.511, 6.566], [4.063, 8.776, 7.075], [7.68, 8.521, 0.695], [4.743, 3.907, 5.541], [9.921, 2.291, 7.161], [7.209, 3.479, 6.097], [2.691, 0.872, 8.434], [0.852, 2.319, 9.268], [0.108, 7.844, 10.166], [1.547, 0.773, 6.301], [2.786, 7.247, 9.316], [4.345, 0.641, 2.067], [5.807, 0.29, 8.892], [4.132, 3.481, 2.692], [6.804, 0.748, 6.449], [4.157, 6.013, 4.055], [9.184, 10.059, 5.439], [8.035, 1.937, 9.133], [2.57, 7.889, 2.191], [8.279, 6.831, 8.911], [3.47, 4.319, 9.78], [9.197, 4.486, 7.802], [4.2, 1.777, 10.094], [4.912, 2.87, 7.821], [9.2, 5.962, 1.623], [9.173, 3.568, 0.221], [6.238, 4.596, 8.799], [8.874, 2.383, 4.728], [2.036, 4.711, 4.846], [6.785, 0.713, 1.152], [4.152, 5.727, 7.217], [1.38, 6.268, 6.878], [1.365, 8.943, 7.8], [0.1, 3.919, 2.869], [3.089, 2.313, 4.613], [7.046, 5.839, 6.481], [2.405, 3.324, 7.031], [1.944, 2.161, 1.416], [10.224, 8.819, 2.317], [2.369, 10.019, 3.079], [2.102, 9.955, 0.222], [0.738, 1.282, 3.759], [1.213, 8.823, 5.128], [5.193, 9.775, 4.331], [5.565, 7.305, 9.19]]}}, "run_times": ["melt and quench on the learned potential PET-MAD-S 1.6 (with VASP's single points, to correct its pressure), 6 runs (97 to 103 atoms): 5,702 to 8,240 s each on 4 vCPUs (AMD EPYC).", "r²SCAN+rVV10 relaxation in VASP, 6 runs (97 to 103 atoms): 170 to 728 s each on 16 vCPUs (AMD EPYC, Intel Xeon).", "r²SCAN response to a field in VASP, 4 runs (97 to 103 atoms): 521 to 1,518 s each on 16 vCPUs (AMD EPYC, Intel Xeon).", "r²SCAN+rVV10 force constants in VASP, 4 runs (97 to 103 atoms): 473 to 520 s each on 16 vCPUs (AMD EPYC, Intel Xeon).", "r²SCAN+rVV10 elastic constants in VASP, 6 runs (97 to 103 atoms): 620 to 890 s each on 16 vCPUs (AMD EPYC, Intel Xeon).", "HSE06 levels in VASP, 4 runs (97 to 103 atoms): 73 to 123 s each on 16 vCPUs (AMD EPYC, Intel Xeon).", "r²SCAN optical spectrum in VASP, 4 runs (97 to 103 atoms): 399 to 665 s each on 16 vCPUs (AMD EPYC, Intel Xeon)."]}